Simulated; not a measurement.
{"formula": "MgGaCrO4", "space_group": "P4_122", "property": "electric field gradients and quadrupole couplings", "method": {"name": "r²SCAN+U (U = 1 eV on Cr)", "program": "dft", "known_error": "In our tests on 74 crystals, none a known magnet or with a U, 83 quadrupole couplings lay typically 10% from the measured ones, but small ones can be far off, and in four salts with nearly degenerate d orbitals Fe's Mössbauer splittings were mostly 1.6 to 3 times too large."}, "notes": ["The gradients are for atoms at rest. Vzz is the tensor's principal value of largest size. A coupling is the size of eQVzz/h, for the isotope's tabulated quadrupole moment Q (Stone, IAEA, INDC(NDS)-0833, 2021). A site's number counts its element's sites in the structure's order.", "The gradients are those of the magnetic state, whose order, uneven filling of the orbitals or slight distortion can give a site a gradient or an asymmetry that the structure's symmetry forbids. Where it makes a site's atoms differ, the largest is given. An NQR line leaves out the hyperfine field of that order, which would split it.", "The remaining notes are on the crystal's structure and ground state.", "In our tests on oxides, the gap in r²SCAN with a U missed measured ones by 0.5 eV on average, and was about as often too wide as too narrow.", "r²SCAN+U can choose the wrong magnetic order, or give one to a crystal that really has none."], "caution": "The crystal's structure or ground state is in some doubt; see the notes after the results.", "values": {"sites": {"Mg": {"Vzz_1e21_V_per_m2": 0.079, "asymmetry": 0.75, "isotope": "25Mg", "quadrupole_coupling_size_MHz": 0.38, "highest_NQR_line_MHz": 0.105}, "Ga": {"Vzz_1e21_V_per_m2": -2.04, "asymmetry": 0.01, "Vzz_axis": "at 49° to its shortest bond (to O)", "isotope": "69Ga", "quadrupole_coupling_size_MHz": 8.42, "highest_NQR_line_MHz": 4.21}, "Cr": {"Vzz_1e21_V_per_m2": -0.95, "asymmetry": 0.32, "isotope": "53Cr", "quadrupole_coupling_size_MHz": 3.46, "highest_NQR_line_MHz": 1.76}, "O1": {"Vzz_1e21_V_per_m2": -1.42, "asymmetry": 0.5, "isotope": "17O", "quadrupole_coupling_size_MHz": 0.879, "highest_NQR_line_MHz": 0.252}, "O2": {"Vzz_1e21_V_per_m2": -1.19, "asymmetry": 0.46, "isotope": "17O", "quadrupole_coupling_size_MHz": 0.737, "highest_NQR_line_MHz": 0.213}}}, "structure": {"cell": {"a": 5.909, "c": 8.326}, "sites": [["Mg", "4c", 0.2492, 0.2492, 0.375], ["Ga", "4a", 0, 0.2498, 0], ["Cr", "4b", 0.5, 0.2518, 0], ["O", "8d", 0.0234, 0.2495, 0.7613], ["O", "8d", 0.2485, 0.4775, 0.9898]], "relaxed_in": "r²SCAN+U (U = 1 eV on Cr)", "starting_structure": "a calculated one from the Open Quantum Materials Database"}, "ground_state": {"method": "r²SCAN+U", "program": "dft", "energy_above_hull_meV_per_atom": 22, "magnetic_order": "antiferromagnetic"}, "notes_on_the_results": {"notes": ["Among the atoms of Ga, Vzz lies along 4 different directions.", "By Löwdin's projections, Ga's p orbital along the axis of Vzz holds 0.46 electrons, and the two across it 0.46 each on average. These counts move charge from anions to cations, so they compare only between sites with like neighbours, and to about 0.03 electron. In our tests an imbalance of under 0.2 electron followed the gradient poorly.", "The remaining notes are on the crystal's structure and ground state.", "The crystal lies 22 meV per atom above another structure of this formula, one from OQMD in space group P4_122 too but with its atoms arranged differently."]}, "run_times": {"this_property": ["r²SCAN+U single point with electric field gradients (56 atoms, 96 k-points, spin-polarised): 71 s on 16 vCPUs (AMD EPYC).", "r²SCAN+U single point (56 atoms, 96 k-points, spin-polarised): 86 s on 16 vCPUs (AMD EPYC).", "Together these used 42 vCPU-minutes."]}}